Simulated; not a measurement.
{"step": "cyclo[CCH(O)CH2CH2CCHCH2CH2]* + O* → cyclo[CCH(O)CH2CH2CCHCH2CH]* + OH*", "face": "Rh(111)", "about": "Part of a network of reactions for the thermal atomic layer deposition of Rh on itself. The slab was cut from the crystal at rev-vdW-DF2's lattice (a = 3.811 Å), and is 6.6 Å thick, with its lowest 50% of atoms held. In rev-vdW-DF2's tests of this slab with Cl, CO and an adatom, a finer k-mesh than the energies' moved an energy of adsorption by up to 0.01 eV (0.6%), a wider cell (where the site was the same) by 0.04 eV (2.1%), and more held layers by 0.06 eV (3.0%), where the percentages are of those energies' mean size. The clean slab has no moment in rev-vdW-DF2, but r²SCAN+rVV10 has a magnetic state that is 3 meV an atom lower, which isn't used.", "method": "Plane-wave PAW DFT in our DFT code. rev-vdW-DF2 made the structures and vibrations, from starts that learned potentials proposed, and r²SCAN+rVV10, optB88-vdW and RPBE are single points on those structures. optB88-vdW is close kin to rev-vdW-DF2, so their agreement shows little, and RPBE has no dispersion, so it binds large fragments too weakly. A star marks what is adsorbed. Each fragment is alone in its cell on a clean face, where a film that grows is crowded and rough. Energies are electronic, with no zero-point energy unless they say so. The slab is Rh100, with its lowest 50 atoms held, in a cell of 1.57 nm² by 25 Å, with a dipole correction. Its k-mesh is 2×2 shifted for structures and 3×3 for energies, which are extrapolated from a Gaussian smearing of 0.2 eV. Each energy had a search for lower electronic states. rev-vdW-DF2's also tested for a magnet, and the other methods have spin only where it found one. Wavenumbers are with the slab held still, so by the reduced mass the stretch of a bond to one of its atoms is too low, by up to about half where that atom is much the lighter. Reactants and products are each at their lowest found, and apart, from runs that aren't among those timed here. Atoms count as bonded within 1.22 times the sum of their covalent radii plus 0.1 Å, and hollows of different stacking aren't told apart.", "search": "The learned potential PET-MAD began 18 scans and 40 guesses with the bonds half made, and refined the lowest, which it also tried at 24 other places. Another learned potential climbed from 32 copies of the lowest tops. DFT tried 1 of the lowest paths, and a lower one may exist. Moves between sites and conformers are taken to be faster than the step. One calculator jumped between all these structures, which is the likely cause of any warning on its trajectory's energy.", "known_errors": ["Against 15 barriers of small molecules on Ru, Rh, Ir and NiAl, derived from measurements (three are those of functionals that match molecular beams, one of them RPBE), the mean absolute error was 0.41 eV (46% of the mean size) in rev-vdW-DF2, 0.50 (55%) in r²SCAN+rVV10, 0.35 (39%) in optB88-vdW and 0.16 (18%) in RPBE. On average rev-vdW-DF2 put the 7 from the gas 0.56 eV (77%) too low, the 5 splittings on the surface 0.29 eV (31%) too low and the 3 recombinations 0.28 eV (22%) too high. In rev-vdW-DF2, 29 differences between them of over 0.2 eV (0.87 on average) were 58% off, and 86% had the right sign. So rev-vdW-DF2 missed our pass mark (0.2 eV and 25%, with differences under 50% off and 85% right in sign). RPBE met it. Trends between faces are barely tested. No measured case had a halogen, a precursor or a large ligand, or was on Mo or a silicide.", "A random 162 steps were searched again on PET-MAD alone, about three times as hard and from another seed. In rev-vdW-DF2 its top was over 0.1 eV lower (about 14% of a typical barrier) in 24, and that much higher in 11. Only 10 of the lower ones were converged saddles that lead to the products, and those were at most 0.5 eV lower.", "As a test of the program alone, VASP made r²SCAN+rVV10 single points on the same structures for 1099 steps of smaller fragments without spin. Its barriers differed from our DFT code's by a mean 0.004 eV (0.6% of their mean size), and by at most 0.03."], "outcome": "On the lowest proposed path DFT couldn't converge this step's saddle, so the barrier is only an estimate, which may be too high or too low. The top is no stationary point: DFT relaxed it with its reacting coordinates held where PET-MAD's path was highest, and with springs on any other bond within the adsorbate that was about to part. ", "reaction_energy_eV": {"rev-vdW-DF2": -0.12, "r²SCAN+rVV10": -0.15, "optB88-vdW": -0.09, "RPBE": -0.03, "range": "0.12 eV, of values near zero (0.06 eV without RPBE)", "signs": "too near zero to tell"}, "in_rev-vdW-DF2": {"apart": {"cyclo[CCH(O)CH2CH2CCHCH2CH2]*": "O to 1 Rh; C to 2 Rh (×2); H to 1 Rh; C to 1 Rh", "O*": "O to 3 Rh", "OH*": "O to 3 Rh", "cyclo[CCH(O)CH2CH2CCHCH2CH]*": "O to 1 Rh; C to 2 Rh (×2); C to 1 Rh (×2)"}, "at_the_top": {"bonds_to_the_slab_Å": {"O1–Rh(s)": [1.96], "C4–Rh(s)": [2.06, 2.06], "C5–Rh(s)": [2.26], "H7–Rh(s)": [1.84], "C11–Rh(s)": [2.11], "C13–Rh(s)": [2.06, 2.07], "O20–Rh(s)": [1.99, 1.99]}, "own_bonds_Å": {"O1–C2": 1.41, "C2–C4": 1.52, "C4–C5": 1.5, "C5–C8": 1.54, "C8–C11": 1.53, "C11–C13": 1.48, "C13–C14": 1.52, "C2–C17": 1.55, "C14–C17": 1.54}, "bader_charge_e": -1.27, "bader_charges_e": {"O1": -0.92, "C2": 0.53, "C4": -0.2, "C5": -0.17, "C8": 0.05, "C11": -0.08, "C13": -0.19, "C14": 0.04, "C17": 0.04, "O20": -0.8}, "work_function_eV": {"clean": 5.42, "with_it": 4.8}, "d_band_centre_of_the_bonded_atoms_when_clean_eV": -1.77, "largest_move_of_a_slab_atom_Å": 0.14, "wavenumbers_cm-1": "1328i 114 131 175 183 201 249 290 313 324 355 361 397 413 448 465 512 542 564 633 646 691 774 793 802 827 857 891 912 935 961 974 1004 1024 1060 1076 1097 1112 1138 1162 1178 1209 1235 1244 1264 1296 1303 1364 1387 1401 1435 2766 2806 2855 2866 2911 2917 2943 2955 2999", "structure_Å": "O1 0.00 0.00 2.03; C2 1.07 -0.69 2.64; H3 1.59 0.02 3.31; C4 2.10 -1.24 1.66; C5 3.30 -1.96 2.19; H6 3.79 -1.32 2.95; H7 4.60 -1.75 1.64; C8 3.10 -3.37 2.77; H9 2.81 -3.29 3.84; H10 4.06 -3.91 2.77; C11 2.04 -4.21 2.05; H12 1.92 -5.20 2.54; C13 0.76 -3.58 1.70; C14 -0.16 -2.97 2.75; H15 -0.46 -3.77 3.45; H16 -1.10 -2.62 2.27; C17 0.47 -1.80 3.53; H18 -0.32 -1.33 4.14; H19 1.24 -2.17 4.23; O20 5.92 -1.13 1.53; Rh(s) -0.11 0.05 0.07; Rh(s) 1.22 -2.30 0.13; Rh(s) 2.58 0.02 0.10; Rh(s) 3.91 -2.33 0.04; Rh(s) 2.61 -4.67 0.07; Rh(s) -0.10 -4.61 0.14; Rh(s) 6.64 -2.30 0.09; Rh(s) 5.31 0.08 0.07"}}, "notes": ["Whatever has over nine atoms other than H is in a wider cell than the rest. Each energy is taken against its own cell's clean slab."], "run_times": ["a search for a fragment's poses with the learned potential PET-MAD (119 atoms): 887 s on 16 vCPUs (AMD EPYC).", "a search for a step's saddles with the learned potential PET-MAD (120 atoms): 2,229 s on 16 vCPUs (AMD EPYC).", "rev-vdW-DF2 search for a saddle and its ends in our DFT code, with the learned potential PET-MAD choosing the steps (120 atoms): 6,642 s on 16 vCPUs (AMD EPYC).", "rev-vdW-DF2 relaxation of a slab in our DFT code (100 atoms): 59 s on 16 vCPUs (AMD EPYC).", "rev-vdW-DF2 single point on a slab in our DFT code, with a search for lower electronic states, 3 runs (100 to 120 atoms): 37 to 1,267 s each on 16 vCPUs (AMD EPYC).", "r²SCAN+rVV10 single point on a slab in our DFT code, with a search for lower electronic states, 2 runs (100 to 120 atoms): 352 to 648 s each on 16 vCPUs (AMD EPYC).", "optB88-vdW single point on a slab in our DFT code, with a search for lower electronic states, 2 runs (100 to 120 atoms): 75 to 182 s each on 16 vCPUs (AMD EPYC).", "RPBE single point on a slab in our DFT code, with a search for lower electronic states, 2 runs (100 to 120 atoms): 57 to 143 s each on 16 vCPUs (AMD EPYC).", "searches for saddles and their ends with a learned potential, and not DFT (120 atoms): 12 s on one shared H100.", "rev-vdW-DF2 force constants of an adsorbate by finite differences in our DFT code, 4 runs (120 atoms): 1,435 to 1,703 s each on 16 vCPUs (AMD EPYC)."]}